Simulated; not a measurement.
{"formula": "YCu6O8", "space_group": "Fm-3m", "property": "plasma frequency and Fermi velocity", "method": {"name": "r²SCAN", "program": "The DFT code and BoltzTraP2 26.3.1", "known_error": "In our tests on 28 metals, its plasma frequencies missed the measured ones by 13% in the median and were mostly too high, most of all in the magnets Fe and FeSn, at 1.7 and 2.6 times the measured."}, "notes": ["BoltzTraP2 interpolated the bands from 781 irreducible k-points. The sums over the Fermi surface are at 300 K, without spin–orbit coupling, averaged over magnetic domains. The plasma frequency is Drude's, unscreened. All electrons are taken to have one mean free path λ, which isn't calculated. Correlations that make electrons heavier are left out.", "These are the figures of the magnetic order that is given, and can change much with that order.", "The remaining notes are on the crystal's structure and ground state.", "Without a U, r²SCAN can turn an insulating oxide or halide with moments into a metal.", "r²SCAN can give a metal moments that are too large, or that the real one lacks, and can choose the wrong order."], "caution": "Some of these results are doubtful; see the notes after them.", "values": {"plasma_frequency_eV": 0.9, "rms_fermi_velocity_1e5_m_per_s": 2.22, "resistivity_times_mean_free_path_1e-16_ohm_m2": 146, "spin_polarisation_of_current_percent": -47}, "structure": {"cell": {"a": 9.224}, "sites": [["Y", "4a", 0, 0, 0], ["Cu", "24d", 0, 0.25, 0.25], ["O", "32f", 0.1444, 0.1444, 0.1444]], "relaxed_in": "r²SCAN", "starting_structure": "a calculated one, made by putting other elements into a structure from the Materials Project or the Crystallography Open Database and relaxing it with the learned potential PET-OMat"}, "ground_state": {"method": "r²SCAN", "program": "dft", "energy_above_hull_meV_per_atom": 57, "magnetic_order": "ferrimagnetic"}, "notes_on_the_results": {"notes": ["The mean plasma frequency is 0.46 eV for the majority spin and 0.77 eV for the minority spin, which add in squares. In these sums the two spins have 0.04 and 0.04 states per eV and atom, with root-mean-square velocities of 1.59 and 2.74 × 10⁵ m/s. With one relaxation time, the current's spin polarisation is 47%, in favour of the minority spin.", "In this method it has few carriers, whose number rests on a slight overlap of the bands, so these figures are only rough.", "The remaining notes are on the crystal's structure and ground state.", "In its magnetic order, a distortion strains the crystal by up to 0.5% and shifts atoms by up to 0.02 Å, which is averaged out in the structure that is given."]}, "run_times": {"this_property": ["r²SCAN single point with band energies, 8 runs (15 atoms, 8×8×8 k-mesh, spin-polarised): from 18 s (bands at 44 k-points) to 45 s (bands at 320 k-points) on 16 vCPUs (AMD EPYC), summing to 4.8 min.", "BoltzTraP2, band interpolation and Boltzmann transport, 4 runs (15 atoms, 5 bands): from 3 s (44 irreducible k-points) to 6 s (781 irreducible k-points) on 4 vCPUs (Intel Xeon), summing to 16 s.", "Together these used 78 vCPU-minutes."]}}